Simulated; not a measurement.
{"material": "amorphous Al₇₇Y₂₃ oxide", "family": "amorphous high-κ oxides", "design": {"base": "Al", "second": "Y", "second_percent": 23, "third": null, "third_percent": 0, "fourth": null, "fourth_percent": 0, "nitrogen": 0}, "nominal_atomic_percent": {"Al": 30.8, "O": 60.0, "Y": 9.2}, "method": "One cell of this glass, which learned potentials quenched from the melt and DFT then relaxed. One cell's values scatter about the glass's. Springs kept the hot anions from pairing. So fast a quench leaves more disorder than a real glass has, and the composition may really crystallise or unmix. VASP then calculated the cells in r²SCAN+rVV10 at one k-point, without spin. A cell counts as relaxed if no force is over 0.15 eV/Å. A learned potential proposes how the ions follow a strain or a field, and directions in which it slides are pinned. That can leave one cell's modulus a fifth too high. The moduli are Voigt's averages, an upper bound. Neighbours are counted within 1.32 times the cation's usual distance to its three nearest anions, and their means are over the cations. The mean bond length averages each kind of bond's median. The formation energy is from the elements' crystals and molecules, whose runs had their own cutoff and k-meshes, with no correction. The electrons' responses are plain r²SCAN's. The spectrum is of independent electrons on a finer mesh, with the empty bands raised by HSE06's shift. Tauc's line is fitted where α is 30,000 to 200,000 per cm, and no gap is given where it ends well below the cells' lowest transitions. The index is at 633 nm, from ε∞ in a finite field, with that spectrum's dispersion.", "check_against_measurements": {"summary": "Against measurements on dense films and bulk glasses of oxides and oxynitrides, this method's mean error, and its root-mean-square error in a change, were: density 1% low and 5% (45 cases); Young's modulus 18% low and 21% (29 cases); index 1% high and 3% (34 cases); dielectric constant κ 3% low and 37% (76 cases); Tauc gap 13% low and 23% (31 cases, and 1 with no value). Over amorphous materials of all sorts, they were 1% high and 2% for 50 bond lengths, and 1% high and 13% for 53 coordination numbers. No formation energy or thermal conductivity was compared.", "properties": {"density": {"bar": "met", "least_change_taken_as_resolved": "12%"}, "Young's modulus": {"bar": "missed, with an error in a change of 21% (23% among films), against a bar of 11% and 64% for predicting no change", "least_change_taken_as_resolved": "26%"}, "refractive index": {"bar": "missed, with an error in a change of 4.1% among films, against a bar of 3.5% and 19% for predicting no change", "least_change_taken_as_resolved": "7%"}, "dielectric constant κ": {"bar": "missed, with an error in a change of 37% (45% among films), against a bar of 15% and 90% for predicting no change", "least_change_taken_as_resolved": "57%"}, "Tauc gap": {"bar": "missed, with an error in a change of 23%, against a bar of 9% and 39% for predicting no change", "least_change_taken_as_resolved": "26%"}, "mean bond length": {"bar": "missed, with an error in a change of 2.7% among films, against a bar of 2% and 22% for predicting no change", "least_change_taken_as_resolved": "4%"}, "mean coordination number": {"bar": "missed, with an error in a change of 13% (15% among films), against a bar of 10% and 69% for predicting no change", "least_change_taken_as_resolved": "17%"}}}, "atoms_in_the_cell": {"Al": 31, "O": 60, "Y": 9}, "density_g_per_cm3": 3.741, "youngs_modulus_gpa": 130.963, "mean_coordination": 5.0, "mean_bond_length_angstrom": 1.951, "formation_energy_ev_per_atom": -3.381, "bulk_modulus_gpa": 97.237, "shear_modulus_gpa": 51.337, "failures": [], "structure_from_the_learned_potential": {"cubic_cell_side_angstrom": 10.494, "positions_angstrom": {"Al": [[5.012, 3.066, 3.43], [2.901, 8.532, 3.723], [7.068, 1.162, 5.64], [4.633, 2.973, 6.457], [5.108, 2.621, 9.654], [5.446, 6.555, 3.166], [0.087, 7.531, 4.015], [3.07, 8.509, 0.641], [5.299, 5.248, 8.097], [2.311, 2.861, 1.059], [8.589, 7.77, 1.181], [0.91, 1.052, 7.092], [9.252, 6.942, 6.499], [2.642, 0.429, 9.572], [8.108, 2.012, 8.045], [2.361, 3.324, 8.901], [4.83, 10.1, 5.809], [4.267, 0.894, 1.301], [1.081, 5.787, 1.382], [7.928, 3.21, 3.414], [9.827, 1.334, 3.992], [10.329, 2.254, 9.534], [1.617, 9.002, 6.475], [7.22, 7.875, 8.773], [8.188, 6.103, 3.742], [4.278, 7.791, 8.154], [5.844, 0.12, 8.433], [7.325, 4.396, 6.071], [5.822, 8.59, 0.596], [8.948, 9.692, 6.656], [2.036, 5.987, 7.305]], "O": [[3.772, 2.049, 2.624], [3.55, 3.43, 10.38], [5.837, 4.475, 9.607], [6.54, 9.36, 9.534], [1.376, 4.437, 8.003], [7.644, 7.008, 10.218], [5.619, 1.895, 0.816], [10.305, 5.826, 0.181], [9.924, 0.914, 0.051], [8.652, 2.986, 9.552], [7.658, 2.724, 6.463], [5.652, 4.467, 6.564], [4.939, 4.782, 2.878], [1.856, 5.294, 5.703], [7.626, 0.282, 7.381], [5.921, 6.922, 7.983], [4.358, 7.904, 9.943], [9.643, 6.143, 4.775], [0.866, 0.841, 3.323], [3.883, 3.215, 4.874], [3.654, 5.878, 8.321], [4.918, 9.348, 7.398], [1.47, 8.377, 4.819], [5.354, 7.046, 1.504], [5.243, 1.324, 6.333], [1.061, 3.221, 10.329], [0.178, 9.854, 7.201], [6.412, 10.068, 5.069], [0.34, 6.788, 7.321], [2.414, 0.094, 6.448], [9.672, 8.388, 2.746], [1.74, 1.58, 8.607], [8.406, 6.156, 2.036], [7.921, 3.343, 1.702], [2.262, 6.795, 0.443], [2.222, 8.899, 2.164], [6.522, 1.777, 8.892], [9.24, 8.42, 5.373], [1.092, 6.419, 3.014], [8.535, 8.158, 7.685], [6.512, 2.246, 3.995], [8.787, 0.721, 2.636], [7.408, 4.649, 4.33], [9.77, 8.636, 0.197], [1.981, 9.344, 9.944], [3.984, 3.152, 8.045], [3.91, 7.09, 3.87], [2.508, 1.087, 0.759], [6.843, 7.209, 3.999], [2.61, 7.833, 7.386], [7.278, 8.985, 1.574], [9.491, 3.037, 4.179], [4.333, 0.748, 9.334], [3.801, 9.871, 4.406], [4.508, 9.663, 1.227], [8.499, 5.337, 6.915], [8.845, 0.505, 5.236], [9.928, 1.959, 7.766], [2.109, 4.38, 1.919], [1.043, 2.201, 5.743]], "Y": [[2.574, 1.27, 4.487], [0.016, 4.08, 6.147], [2.794, 5.204, 3.878], [4.191, 5.624, 0.337], [0.494, 7.584, 9.419], [7.841, 1.36, 0.745], [0.355, 10.078, 1.518], [7.854, 9.346, 3.686], [8.232, 4.892, 0.173]]}}, "structure_relaxed_by_dft": {"cubic_cell_side_angstrom": 10.484, "positions_angstrom": {"Al": [[5.004, 3.066, 3.413], [2.895, 8.519, 3.722], [7.063, 1.16, 5.631], [4.626, 2.964, 6.456], [5.097, 2.616, 9.643], [5.432, 6.556, 3.181], [0.085, 7.535, 4.015], [3.078, 8.488, 0.64], [5.295, 5.24, 8.088], [2.305, 2.85, 1.077], [8.582, 7.767, 1.181], [0.912, 1.05, 7.086], [9.248, 6.941, 6.487], [2.64, 0.418, 9.548], [8.102, 2.011, 8.039], [2.356, 3.33, 8.909], [4.829, 10.085, 5.805], [4.254, 0.893, 1.296], [1.08, 5.778, 1.391], [7.926, 3.198, 3.407], [9.834, 1.336, 3.993], [10.327, 2.252, 9.519], [1.613, 8.988, 6.48], [7.212, 7.87, 8.758], [8.175, 6.097, 3.741], [4.28, 7.78, 8.139], [5.842, 0.122, 8.427], [7.318, 4.394, 6.067], [5.819, 8.58, 0.592], [8.938, 9.685, 6.646], [2.036, 5.978, 7.295]], "O": [[3.745, 2.067, 2.602], [3.545, 3.421, 10.382], [5.833, 4.463, 9.6], [6.534, 9.35, 9.524], [1.364, 4.441, 8.009], [7.621, 7.006, 10.211], [5.61, 1.895, 0.82], [10.297, 5.83, 0.185], [9.906, 0.907, 0.036], [8.651, 2.991, 9.532], [7.655, 2.722, 6.452], [5.645, 4.454, 6.56], [4.936, 4.784, 2.871], [1.84, 5.273, 5.7], [7.622, 0.283, 7.375], [5.918, 6.912, 7.965], [4.363, 7.891, 9.927], [9.631, 6.141, 4.77], [0.873, 0.835, 3.31], [3.887, 3.202, 4.869], [3.651, 5.866, 8.31], [4.921, 9.339, 7.396], [1.463, 8.388, 4.816], [5.326, 7.062, 1.523], [5.245, 1.317, 6.331], [1.057, 3.216, 10.333], [0.175, 9.852, 7.195], [6.416, 10.049, 5.072], [0.353, 6.816, 7.307], [2.414, 0.094, 6.459], [9.666, 8.383, 2.732], [1.73, 1.583, 8.606], [8.384, 6.158, 2.036], [7.916, 3.343, 1.696], [2.277, 6.775, 0.46], [2.227, 8.883, 2.158], [6.518, 1.777, 8.886], [9.238, 8.418, 5.36], [1.092, 6.424, 3.019], [8.526, 8.153, 7.672], [6.502, 2.237, 3.986], [8.777, 0.739, 2.64], [7.405, 4.637, 4.328], [9.756, 8.634, 0.188], [1.991, 9.32, 9.923], [3.974, 3.149, 8.042], [3.902, 7.081, 3.904], [2.499, 1.074, 0.743], [6.836, 7.205, 4.006], [2.634, 7.818, 7.353], [7.272, 8.991, 1.566], [9.493, 3.042, 4.173], [4.329, 0.756, 9.317], [3.799, 9.862, 4.399], [4.502, 9.656, 1.214], [8.488, 5.341, 6.915], [8.844, 0.512, 5.235], [9.924, 1.967, 7.751], [2.083, 4.362, 1.938], [1.036, 2.185, 5.723]], "Y": [[2.576, 1.264, 4.484], [0.004, 4.055, 6.155], [2.778, 5.193, 3.882], [4.206, 5.613, 0.342], [0.492, 7.573, 9.418], [7.83, 1.356, 0.741], [0.362, 10.075, 1.501], [7.854, 9.345, 3.675], [8.233, 4.89, 0.171]]}}, "run_times": ["melt and quench on the learned potential PET-MAD-S 1.6, 6 runs (100 atoms): 2,880 to 4,367 s each on 4 vCPUs (AMD EPYC, Intel Xeon).", "r²SCAN+rVV10 relaxation in VASP, 6 runs (100 atoms): 228 to 473 s each on 16 vCPUs (AMD EPYC, Intel Xeon).", "r²SCAN response to a field in VASP, 4 runs (100 atoms): 593 to 1,290 s each on 16 vCPUs (AMD EPYC, Intel Xeon).", "r²SCAN+rVV10 force constants in VASP, 4 runs (100 atoms): 442 to 588 s each on 16 vCPUs (AMD EPYC, Intel Xeon).", "r²SCAN+rVV10 elastic constants in VASP, 6 runs (100 atoms): 570 to 870 s each on 16 vCPUs (AMD EPYC, Intel Xeon).", "HSE06 levels in VASP, 4 runs (100 atoms): 105 to 214 s each on 16 vCPUs (AMD EPYC, Intel Xeon).", "r²SCAN optical spectrum in VASP, 4 runs (100 atoms): 358 to 546 s each on 16 vCPUs (AMD EPYC, Intel Xeon)."]}